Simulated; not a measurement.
{"title": "H• breaking the last Si–Ge back bond of (*Ge)SiH₂F, from the Si side, on Ge(111), with one H on each top Ge atom", "sort": "a radical's attack on the last back bond", "process": "chemical etching, by neutral molecules or atoms in a vacuum, with no ions, light or solvent", "equation": "(*Ge)SiH₂F + H(g) → *Ge• + SiH₃F(g)", "notation": "A star marks an atom that is bound to the rest of the solid, a dot a dangling bond, and (g) one molecule or atom in the gas.", "surface": "Ge(111), with one H on each top Ge atom. In place of one H, a further Si atom with H, H and F was bound to the surface.", "molecules": ["H, hydrogen atom"], "series": [{"series": "A radical breaks one of a surface atom's bonds (the etchant: H; the surface: Ge(111), with one H on each top Ge atom; the site: 1; the bond: to *Ge (a back bond); the atom's bonds to the solid: 1; the atom that the radical attacks: the reacting one; the added atom: Si)", "what_changes": "the atom's end groups", "here": "H₂F"}], "method": {"slab": "The slab was cut from the bulk crystal, with 3 bilayers and an H-capped back. The lowest bilayer and its H are held. For this record DFT relaxed all but the 27 held atoms of the slab's 75 (Ge₅₄SiH₁₉F), in a periodic cell of 12.00 by 12.00 Å at 120° (1.25 nm²) that is 27.5 Å high. The cell's sides and the held atoms' places were set beforehand, with our DFT code, another plane-wave PAW code.", "dft": "Plane-wave PAW DFT in VASP 6.6.1, with a cutoff of 500 eV, a 2×2 mesh of k-points shifted from Γ by 0.5 and 0.5 of a step, Gaussian smearing of 0.01 eV and a dipole correction. Each gas is one molecule in a box, at the same cutoff. The PAW datasets are VASP's F_GW_new, Ge_GW, Ge_d, H_GW and Si, whose projectors are applied in real space on slabs. Of an element's two, the one with the d shell as valence is for its atoms in the bonds that the search named, those that leave, those bound to N, O or F before the step, and a gas's. Structures were converged on r²SCAN+rVV10's own forces, to 0.045 eV/Å unless a doubt says otherwise, by our optimiser, in which a learned potential only chooses the next point. Each energy is then a single point from a fresh start, with its total moment held at a whole number. Where a closed shell on a slab had orbitals that polarise easily, or a narrow gap, a start with opposed moments was tried too, and a triplet if that won, if the gap was narrow or, in r²SCAN+rVV10, if one atom had filled and empty levels close together. A molecule with a small gap was tried at other total moments. Other methods began from r²SCAN+rVV10's moments, and on a slab kept an open shell's total. The lowest state is given, and that search can miss a lower one. The values in HSE06-D3(BJ), rev-vdW-DF2 and RPBE are such single points on r²SCAN+rVV10's structures, and not those methods' own minima or saddles. RPBE has no dispersion term, so can put a state that dispersion binds, as it does a large adsorbed molecule, far too high. Short launches in RPBE start each run, seed its spins, and print the charges of r²SCAN+rVV10's orbitals, which they then hold still. Their energies and forces, of which VASP can warn, aren't used. HSE06's exact exchange is on VASP's coarser grid (PRECFOCK = Fast), which by an estimate puts about 1% of such cases off by 0.02 to 0.05 eV, or over 10% of a small value.", "search": "Paths were searched with the potential PET-MAD (PET-MAD-S 1.6, learned from r²SCAN without spin), with D3(BJ) added. From 1 choice of reacting atoms it relaxed 80 poses with the bonds half made, tried to climb from 6 of them to saddles, and drove the bonds from 10 other starts, and found 10 paths, repeats included. 2 of the lowest paths were then tried in DFT. The record gives one that runs downhill from the gas if there is one, and otherwise the lowest, preferring those without side reactions. A lower path, or another reaction altogether, may exist. Any barrier between the gas and the path's start wasn't searched for in DFT. Beside those counts, a second search from 26 new starts, with another learned potential, offered DFT one further path. The path that is given came from it. Paths that begin after some other reaction were refused. The lowest product was also sought by a second search, from new starts.", "clusters": "A value “on a cluster” is the slab's in HSE06-D3(BJ), plus the named method's less HSE06-D3(BJ)'s on H12FGe4Si, which is cut from each structure around the reacting atoms, with H on its 9 cut bonds. A gas is its own cluster. Those runs are PySCF's, all-electron and scalar-relativistic (X2C), with density fitting and no counterpoise correction. The functionals are in x2c-TZVPPall with added diffuse functions, and the VV10 and rVV10 terms are evaluated on densities that were converged without them. CCSD(T) is on restricted Hartree–Fock orbitals in x2c-TZVPPall, with a frozen core, and without the empty natural orbitals that MP2 and HSE06 hardly fill. MP2 adds those orbitals and the step to x2c-QZVPPall with diffuse functions, without extrapolating. Whatever the cluster leaves out, such as most of a molecule's binding by dispersion, stays the hybrid's. As a test of the cut, the change from r²SCAN+rVV10 to HSE06-D3(BJ) in the reaction energy differs by 0.07 eV between cluster and slab, or 6% of that value. In six steps of deposition, ωB97M-V's values on a cluster lay a mean 0.07 eV (6%) from its values on the whole slab in our DFT code, mostly binding more, and 0.19 eV (25%) for one adsorption.", "zero_point_terms": "They are harmonic, from the vibrations of 9 atoms at and around the reacting bonds, with all the others held. DFT's are from central differences of 0.03 Å, which soften the turning of an X–H, so that a free H₂'s or HF's reads up to about 200i cm⁻¹. "}, "known_errors": ["For five abstractions of H from silanes and germane by H or Br atoms in the gas, whose measured activation energies are 0.03 to 0.22 eV, r²SCAN+rVV10 and HSE06-D3(BJ) gave no barrier, and CCSD(T) on r²SCAN+rVV10's paths was 67% too low, so all missed our mark. The highest step of one atom's removal didn't predict the measured activation energies of eight whole etches of Si and SiO₂, and missed our mark. Three of those, all by halogens or their atoms, had a stage for which no path to a stable product was found, and the other five were off by 0.8 eV on average (about 80%). These checks, and any counts of repeated searches, are from calculations in our DFT code, another code. The quickest 26 of 28 steps that were searched afresh in both codes had the same sort of outcome, though in one a search found only a part of the path. Their r²SCAN+rVV10 barriers and other energies differed by a mean 0.018 eV (under 2%), and by at most 0.05 eV but for two reaction energies (0.13 and 0.28 eV), whose searches probably found different products. The other 2 weren't compared.", "In a random 44 steps with a whole barrier, a harder search from another seed moved that by a mean 0.04 eV (3%), and lowered no highest saddle by over 0.05 eV, but in two it found only a barrier 0.3 or 0.5 eV (5 or 48%) higher. Of eight with a partial or stray path, it lowered one by 1.05 eV (75% of those barriers' mean). Of 11 with no barrier, it gave a saddle in one. ", "Energies are electronic ones, extrapolated to no smearing, with no zero-point, thermal or entropy terms and no spin–orbit coupling. They hold for this slab and coverage, and the slab's size wasn't varied for this case."], "doubts": ["Semilocal DFT spreads an unpaired electron too widely, which usually lowers a radical's barriers, and can remove them."], "reacting_bonds": {"mechanism_searched": "The radical binds to the reacting Si atom, and the bond parts. An attack on the bond's other atom is another step.", "site_and_mechanism": "directly", "bonds_to_form": ["Si72–H76"], "bonds_to_break": ["Si72–Ge46"]}, "outcome": "No barrier was found along this path. DFT followed it downhill to the reacted state. It starts 0.03 eV below the reactants apart, with the gas's nearest atom 3.1 Å from one of the surface's. The gas can also stay whole, as the adsorbed complex, and the barrier from that is unknown. The step's largest rise is from the path's end to the products apart.", "values": [{"quantity": "barrier from the path's start to its end", "definition": "No saddle was found, in r²SCAN+rVV10. The other methods didn't test that.", "eV": {"r²SCAN+rVV10": 0.0}}, {"quantity": "largest rise", "definition": "Each method's own largest rise from one state to a later one, between the reactants and the products, among the states that it calculated. In r²SCAN+rVV10 it's from the path's end to the products apart.", "eV": {"r²SCAN+rVV10": 0.21, "CCSD(T) on a cluster": 0.22, "HSE06-D3(BJ)": 0.29, "rev-vdW-DF2": 0.2, "RPBE": 0.0, "ωB97M-V on a cluster": 0.25}, "agreement": "The slab's 3 methods with dispersion span 0.09 eV, or 43% of r²SCAN+rVV10's value.", "zero_point_term_to_add_eV": {"r²SCAN+rVV10": -0.01}}, {"quantity": "adsorption energy", "definition": "The energy of the adsorbed complex less that of the reactants apart. It's negative where the gas binds, before it reacts. Only places near the reacting sites were searched.", "eV": {"r²SCAN+rVV10": -0.06, "CCSD(T) on a cluster": 0.05, "HSE06-D3(BJ)": 0.01, "rev-vdW-DF2": -0.04, "RPBE": 0.08, "ωB97M-V on a cluster": 0.08}, "agreement": "The slab's 3 methods with dispersion lie on both sides of zero, and span 0.07 eV. RPBE, without dispersion, has the opposite sign to r²SCAN+rVV10. CCSD(T) on a cluster has the opposite sign to r²SCAN+rVV10. ωB97M-V on a cluster has the opposite sign to r²SCAN+rVV10.", "zero_point_term_to_add_eV": {"r²SCAN+rVV10": 0.02}}, {"quantity": "reaction energy", "definition": "The energy of the products apart less that of the reactants apart. It's negative where the step releases energy. The surface after was relaxed from this path's end, and may not be in its lowest form.", "eV": {"r²SCAN+rVV10": -1.22, "CCSD(T) on a cluster": -1.18, "HSE06-D3(BJ)": -1.03, "rev-vdW-DF2": -1.34, "RPBE": -1.58, "ωB97M-V on a cluster": -1.2}, "agreement": "The slab's 3 methods with dispersion agree on the sign, and span 0.31 eV, or 25% of r²SCAN+rVV10's value. RPBE, without dispersion, has the same sign as r²SCAN+rVV10.", "zero_point_term_to_add_eV": {"r²SCAN+rVV10": 0.19}}, {"quantity": "reaction energy before anything leaves", "definition": "The energy of the path's end less that of the reactants apart.", "eV": {"r²SCAN+rVV10": -1.43, "CCSD(T) on a cluster": -1.4, "HSE06-D3(BJ)": -1.32, "rev-vdW-DF2": -1.54, "RPBE": -1.46, "ωB97M-V on a cluster": -1.45}, "agreement": "The slab's 3 methods with dispersion agree on the sign, and span 0.22 eV, or 15% of r²SCAN+rVV10's value. RPBE, without dispersion, has the same sign as r²SCAN+rVV10.", "zero_point_term_to_add_eV": {"r²SCAN+rVV10": 0.2}}, {"quantity": "desorption energy of what leaves", "definition": "The energy of the products apart less that of the path's end. It includes the surface's relaxation afterwards, and no barrier to it was searched for.", "eV": {"r²SCAN+rVV10": 0.21, "CCSD(T) on a cluster": 0.22, "HSE06-D3(BJ)": 0.29, "rev-vdW-DF2": 0.2, "RPBE": -0.12, "ωB97M-V on a cluster": 0.25}, "agreement": "The slab's 3 methods with dispersion agree on the sign, and span 0.09 eV, or 43% of r²SCAN+rVV10's value. RPBE, without dispersion, has the opposite sign to r²SCAN+rVV10.", "zero_point_term_to_add_eV": {"r²SCAN+rVV10": -0.01}}], "notes": ["A separate search over sites and conformers found no product of this equation alone that lies more than 0.05 eV below this path's."], "states": {"about": "All of these are r²SCAN+rVV10's, unless a key names another method. An atom's number is its place in the cell, and a bonded neighbour is any atom within about 1.3 times the sum of the covalent radii, which at a saddle can be a mere contact. Energies count from the surface before the step, with any arriving gas far away. Stiff vibrations are the harmonic ones above 1300 cm⁻¹, of the atoms around the reacting bonds alone. An atom's moment is that within its Voronoi cell. A slab's gap and edges are those of the whole thin slab at its k-points, surface states and underside included, so they aren't the material's own. Those points omit Γ, so they can overstate even the slab's gap, and serve only to compare states. Where a molecule has no bound empty level, its LUMO is a state of its box. The dipole is the whole cell's, and is positive where its positive end is on top. Bader's charges are left out where their basins were doubtful, and on a slab with covalent bonds between like atoms, where their signs can mislead. Hirshfeld's are on another scale, and are usually several times smaller. ", "in_order": [{"state": "the surface before the step", "is": "a minimum", "lengths_Å": {"Si72–Ge46": 2.37}, "stiff_vibrations_per_cm": [2204, 2217], "bonded_neighbours_Å": {"Ge46": "Si72 2.37, Ge39 2.44, Ge40 2.44, Ge37 2.45", "Si72": "H73 1.48, H74 1.48, F75 1.61, Ge46 2.37"}, "hirshfeld_charges_e": {"Ge46": -0.01, "Si72": 0.33}, "gap_eV": {"r²SCAN+rVV10": 1.48, "HSE06-D3(BJ)": 1.82}, "band_edges_from_the_vacuum_eV": {"r²SCAN+rVV10": {"highest_filled": -4.78, "lowest_empty": -3.3}, "HSE06-D3(BJ)": {"highest_filled": -4.96, "lowest_empty": -3.14}}, "dipole_e_Å": -0.07}, {"state": "the arriving gas", "is": "an atom of H", "bonded_neighbours_Å": {"H76": "none"}, "hirshfeld_charges_e": {"H76": 0.0}, "moments_muB": {"molecule": 1.0, "H76": 1.0}}, {"state": "the adsorbed complex", "is": "a minimum off the path, the lowest that was found with the gas whole, which may lie at another site", "energy_eV": -0.06, "lengths_Å": {"H76–Si72": 2.58, "H76–H73": 2.36}, "stiff_vibrations_per_cm": [2196, 2208], "bonded_neighbours_Å": {"Si72": "H74 1.48, H73 1.48, F75 1.61, Ge46 2.38", "H73": "Si72 1.48", "H76": "none"}, "hirshfeld_charges_e": {"Si72": 0.3, "H73": -0.07, "H76": 0.02}, "moments_muB": {"cell": 1.0, "H76": 0.91}, "gap_eV": {"r²SCAN+rVV10": 1.39, "HSE06-D3(BJ)": 1.82}, "dipole_e_Å": -0.06}, {"state": "the path's start", "is": "no minimum, but the point from which DFT's free relaxation began, as the potential's search placed it", "energy_eV": -0.03, "lengths_Å": {"Si72–H76": 3.34, "Si72–Ge46": 2.38}}, {"state": "the path's end", "is": "a minimum", "energy_eV": -1.43, "lengths_Å": {"Si72–H76": 1.48, "Si72–Ge46": 3.49}, "stiff_vibrations_per_cm": [2234, 2240, 2241], "bonded_neighbours_Å": {"Ge46": "Ge40 2.43, Ge39 2.43, Ge37 2.44", "Si72": "H73 1.48, H74 1.48, H76 1.48, F75 1.60", "H76": "Si72 1.48"}, "hirshfeld_charges_e": {"Ge46": 0.02, "Si72": 0.39, "H76": -0.08}, "moments_muB": {"cell": 1.0, "Ge46": 0.53}, "gap_eV": {"r²SCAN+rVV10": 0.61, "HSE06-D3(BJ)": 0.95}, "dipole_e_Å": 0.06}, {"state": "the surface after the step", "is": "a minimum", "bonded_neighbours_Å": {"Ge46": "Ge39 2.44, Ge40 2.44, Ge37 2.44"}, "hirshfeld_charges_e": {"Ge46": 0.01}, "moments_muB": {"cell": 1.0, "Ge46": 0.6}, "gap_eV": {"r²SCAN+rVV10": 0.59, "HSE06-D3(BJ)": 0.93}, "band_edges_from_the_vacuum_eV": {"r²SCAN+rVV10": {"highest_filled": -4.71, "lowest_empty": -4.11}, "HSE06-D3(BJ)": {"highest_filled": -4.88, "lowest_empty": -3.94}}, "dipole_e_Å": -0.03}, {"state": "the leaving gas", "is": "a molecule of SiH₃F", "lengths_Å": {"Si72–H76": 1.48}, "stiff_vibrations_per_cm": [2243, 2251, 2251], "bonded_neighbours_Å": {"Si72": "H76 1.48, H73 1.48, H74 1.48, F75 1.60", "H76": "Si72 1.48"}, "hirshfeld_charges_e": {"Si72": 0.43, "H76": -0.07}, "homo_lumo_gap_eV": {"r²SCAN+rVV10": 8.0, "HSE06-D3(BJ)": 8.6}}]}, "structures": {"about": "Positions in Å of the reacting groups and the atoms that hold them, with the vacuum along +z. The minima and saddles are r²SCAN+rVV10's. The slab is periodic in its plane, so two bonded atoms may be printed a cell apart.", "the path's start": "Ge37 2.02 8.07 14.05; Ge39 4.02 4.61 14.06; Ge40 6.02 8.07 14.06; Ge46 4.02 6.92 14.86; Si72 3.97 6.89 17.24; H73 5.18 6.25 17.82; H74 3.81 8.25 17.80; F75 2.69 6.03 17.68; H76 3.93 6.89 20.57", "the path's end": "Ge37 2.00 8.08 14.07; Ge39 4.00 4.61 14.07; Ge40 6.00 8.08 14.05; Ge46 4.01 6.93 14.82; Si72 3.78 6.78 18.30; H73 4.98 6.04 17.86; H74 3.85 8.20 17.89; F75 2.48 6.11 17.64; H76 3.61 6.67 19.77"}, "run_times": ["relaxations with the learned potential PET-MAD and D3(BJ) (75 atoms): 46 s on 8 vCPUs (Intel Xeon).", "search for the step's paths with the learned potential PET-MAD and D3(BJ) (76 atoms): 323 s on 16 vCPUs (Intel Xeon).", "starts for a second search with the learned potential PET-MAD and D3(BJ) (76 atoms): 97 s on 8 vCPUs (AMD EPYC).", "searches for saddles and their ends with a learned potential, and not DFT (76 atoms): 16 s on one shared H100.", "single points on a second search's paths with the learned potential PET-MAD and D3(BJ) (76 atoms): 41 s on 4 vCPUs (AMD EPYC).", "search for the lowest product with the learned potential PET-MAD and D3(BJ) (76 atoms): 69 s on 16 vCPUs (Intel Xeon).", "first guesses at the step's saddles with the learned potential PET-MAD and D3(BJ) (76 atoms): 116 s on 16 vCPUs (AMD EPYC).", "relaxations with a learned potential, and not DFT (71 atoms): 4 s on one shared H100.", "checks of the proposed structures with the learned potential PET-MAD and D3(BJ) (76 atoms): 39 s on 8 vCPUs (AMD EPYC).", "single points of a molecule or a capped cluster in HSE06-D3(BJ), ωB97M-V, r²SCAN+rVV10, in a triple-zeta basis, in PySCF, 6 runs (1 to 18 atoms): 7 to 477 s each on 8 vCPUs (AMD EPYC, Intel Xeon).", "CCSD(T) of a molecule or a capped cluster in a triple-zeta basis, with MP2 in a quadruple-zeta one, in PySCF, 2 runs (13 to 17 atoms): 1,502 to 2,329 s each on 16 vCPUs (AMD EPYC).", "CCSD(T) of a molecule or a capped cluster in a triple-zeta basis, with MP2 in a quadruple-zeta one, in PySCF, 2 runs (1 to 5 atoms): 4 to 16 s each on 8 vCPUs (AMD EPYC).", "CCSD(T) of a molecule or a capped cluster in a triple-zeta basis, with MP2 in a quadruple-zeta one, in PySCF, 2 runs (18 atoms): 4,805 to 4,843 s each on 32 vCPUs (Intel Xeon)."]}